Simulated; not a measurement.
{"formula": "NbVCo", "space_group": "Amm2", "property": "magnetic ground state among collinear orders", "method": {"name": "r²SCAN", "program": "dft", "known_error": "On metals of V to Ni other than oxides and halides in our tests, it told rightly whether a magnet has a net moment or is an antiferromagnet in 82 of 96, made strong magnets' net moments 14% too large on average, and gave moments to 13 of 22 that have no magnetic order. Its competing phases and elements may have used any of our builds. Put on one zero, their energies agreed within 0.13 meV per atom in nine of ten, but about one magnetic run in fifty ended in another state."}, "notes": ["The moments are spins alone, and a site's is that within a sphere whose radius is about 0.4 of its atom's shortest bond.", "A label such as Nb1 counts that element's sites, in the structure's order.", "r²SCAN puts the magnetic metals Cr, Fe and Co too low in energy beside many of their compounds, so one that has been made can seem unstable, most of all where that element is among its competing phases.", "Plain r²SCAN's moments in the antiferromagnetic metals that we tested were about right where the measured ones are large, but 1 to 2 μB too high where those are about 2 μB or less. Plain r²SCAN also gives moments, small or large, to many metals that have no magnetic order."], "caution": "Some of these results are doubtful; see the notes after them.", "structure": {"cell": {"a": 8.03, "b": 4.95, "c": 8.408}, "sites": [["Nb", "4c", 0.1951, 0, 0], ["Nb", "4c", 0.315, 0, 0.3351], ["V", "2a", 0, 0, 0.494], ["V", "2b", 0.5, 0, 0.8261], ["V", "4d", 0, 0.246, 0.2484], ["Co", "4c", 0.2543, 0, 0.6636], ["Co", "4e", 0.5, 0.2442, 0.0763]], "relaxed_in": "r²SCAN", "starting_structure": "a calculated one from the Materials Project"}, "values": {"magnetic_order": "antiferromagnetic", "kind_of_order_is_decided_in_this_method": true, "net_moment_μB_per_formula_unit": 0.0, "site_moments_μB": {"Nb1": [0.25, -0.25], "Nb2": [0.15, -0.15], "V2": [0.43, -0.43], "Co1": [1.34, -1.34], "Co2": [1.48, -1.48]}, "list_of_orders": [{"order": "the ground state's order (spins opposed in none of the Co2–Co2 pairs at 2.42 Å, none of the Co1–Co2 pairs at 2.46 Å, all of the Co1–Co1 pairs at 4.11 Å and none of the Co1–Co2 pairs at 4.17 Å)", "energy_meV_per_magnetic_atom": -9.2}, {"order": "parallel spins on Co1 and Co2 with V2 opposed", "energy_meV_per_magnetic_atom": 0}, {"order": "spins opposed in none of the Co2–Co2 pairs at 2.42 Å, none of the Co1–Co2 pairs at 2.46 Å, none of the Co1–Co1 pairs at 4.11 Å and all of the Co1–Co2 pairs at 4.17 Å", "energy_meV_per_magnetic_atom": 4.7}, {"order": "spins opposed in all of the Co2–Co2 pairs at 2.42 Å, none of the Co1–Co2 pairs at 2.46 Å, none of the Co1–Co1 pairs at 4.11 Å and half of the Co1–Co2 pairs at 4.17 Å", "energy_meV_per_magnetic_atom": 15.1}]}, "ground_state": {"method": "r²SCAN", "program": "dft", "energy_above_hull_meV_per_atom": 21}, "notes_on_the_results": {"notes": ["By their coarse meshes of k-points, the list's energies can be several meV off.", "Spins are parallel out to 3.95 Å, and opposed in all of the Co1–Co1 pairs at 4.08 Å and in none of the Co1–Co2 pairs at 4.17 Å. The spins form (100) layers 2.0 to 4.1 Å apart, three up and three down.", "This is the lowest state found from 19 collinear starts. The list's distances and energies, per Co, are from rougher runs with fewer k-points, on the structure relaxed from parallel spins. With the two compared states relaxed and with the full k-points, this state lies 10.1 meV per Co below the state whose large Co spins are parallel. The list leaves out further states, from +7.8 up."]}}